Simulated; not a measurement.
{"formula": "Rb4CaZn3F12", "space_group": "Im-3m", "property": "electric field gradients and quadrupole couplings", "method": {"name": "r²SCAN", "program": "dft", "known_error": "In our tests on 74 crystals, 83 quadrupole couplings of various elements lay typically 10% from the measured ones, and within 25% four times in five, though small ones can be far off."}, "notes": ["The gradients are for atoms at rest. Vzz is the tensor's principal value of largest size. A coupling is the size of eQVzz/h, for the isotope's tabulated quadrupole moment Q (Stone, IAEA, INDC(NDS)-0833, 2021). A site's number counts its element's sites in the structure's order.", "The remaining notes are on the crystal's structure and ground state.", "The gap of a halide in r²SCAN is typically 25 to 35% too narrow, by our tests."], "values": {"sites": {"Rb": {"Vzz_1e21_V_per_m2": 2.9, "asymmetry": 0.0, "isotope": "87Rb", "quadrupole_coupling_size_MHz": 9.36, "highest_NQR_line_MHz": 4.68}, "Ca": {"Vzz_1e21_V_per_m2": 0.0}, "Zn": {"Vzz_1e21_V_per_m2": -3.26, "asymmetry": 0.0, "Vzz_axis": "along ⟨100⟩ (towards a neighbouring F)", "isotope": "67Zn", "quadrupole_coupling_size_MHz": 9.6, "highest_NQR_line_MHz": 2.88}, "F1": {"Vzz_1e21_V_per_m2": 9.23, "asymmetry": 0.0}, "F2": {"Vzz_1e21_V_per_m2": 6.0, "asymmetry": 0.0}}}, "structure": {"cell": {"a": 8.38}, "sites": [["Rb", "8c", 0.25, 0.25, 0.25], ["Ca", "2a", 0, 0, 0], ["Zn", "6b", 0, 0.5, 0.5], ["F", "12d", 0.25, 0, 0.5], ["F", "12e", 0.2635, 0, 0]], "relaxed_in": "r²SCAN", "starting_structure": "a calculated one from the Alexandria database"}, "ground_state": {"method": "r²SCAN", "program": "dft", "energy_above_hull_meV_per_atom": 4, "magnetic_order": "none"}, "notes_on_the_results": {"notes": ["Among the atoms of Zn, Vzz lies along 3 different directions."]}, "run_times": {"this_property": ["r²SCAN single point with electric field gradients (20 atoms, 5×5×5 k-mesh): 13 s on 4 vCPUs (Intel Xeon)."]}}